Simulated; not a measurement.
{"material": "bilayer SiP", "family": "bilayers of layered halides, oxides and other crystals", "design": {"layer": "SiP"}, "joint": "bilayer SiP", "method": "Two layers in vacuum, at 0 K, with their atoms and lattice relaxed in r²SCAN+rVV10 (PAW, 500 eV, and 700 eV for the lattice). They are also pressed up to 1.2 Å closer and relaxed again, and the lower minimum is kept. Stiffnesses are those between the layers' centres of mass, with each plane of atoms free to move as a whole, and that for shear is the mean of two directions. The parted layers keep the joint's lattice. Where a crystal has two unlike gaps that alternate, only one is calculated. Band gaps are found on a k-mesh, where any spin–orbit shift is r²SCAN's, and any shift to HSE06 is interpolated from a mesh that may be coarser. Energies and forces have no spin–orbit coupling or dipole correction. No other stacking, magnetic order or charge-density wave is sought.", "check_against_measurements": {"summary": "The gap was compared with those of 43 bulk crystals (Crystallography Open Database), 36 of them with halogens outermost. On the 40 that gave a value it was 0.02 Å too wide on average, and 0.11 Å off in a change between two of them, against 1.0 Å for predicting none. Only three had gaps under 2 Å, which came out about 0.16 Å too narrow, and without them the error is 0.09 Å against 0.46. All but one had at most 8 atoms in a layer's cell, as only half of the list does. The comparison leaves out hydroxides, which are unchecked, and five layers with pnictogens outermost that had been compared earlier, one of which was 1.1 Å wider than its bulk crystal. The stiffnesses were compared with 13 crystals' each, nearly all from a bulk crystal's elastic constants or vibrations, which needn't be a bilayer's. A change in the shear stiffness was off by a factor of 2.3, against 2.7 for predicting none, and one in the normal stiffness by a factor of 2.6, which is no better than predicting none. Without that same pnictogen the factors are 1.5 and 1.9. The work of separation is unchecked.", "properties": {"gap between the layers": {"bar": "met", "least_change_taken_as_resolved": "0.35 Å"}}, "failed": {"normal stiffness": "an error in a change of 0.96 in the logarithm, against a bar of 0.25 and 0.88 for predicting no change"}}, "start": "The layers began as they lie in a measured crystal, of space group 36 (the Crystallography Open Database's entry 7229436; Li et al., CrystEngComm, 2017). Their gap began at 2.14 Å. Once relaxed, they were pressed 1.2 Å closer and relaxed again, which led to the same energy, within 0.002 J/m².", "spins": "The calculation has no spin polarisation.", "k_mesh": [16, 6], "values": {"normal_stiffness_GPa_per_nm": 37.5, "breathing_mode_per_cm": 36.0, "breathing_mode_share_of_rigid_motion": 1.0, "shear_stiffness_GPa_per_nm": 17.8, "shear_modes_per_cm": [20.9, 28.0], "gap_between_outermost_nuclei_angstrom": 2.272, "nearest_atoms": "P–P", "nearest_distance_angstrom": 3.74, "work_of_separation_J_per_m2": 0.253, "rigid_pull_angstrom_and_J_per_m2": [[-0.362, 0.0341], [-0.182, 0.0074], [-0.002, 0.0], [0.178, 0.0053], [0.358, 0.0183], [0.538, 0.0357], [0.718, 0.0548], [0.898, 0.0742], [1.078, 0.0929]], "one_layer_as_it_lies_in_the_joint": {"method": "HSE06 without spin–orbit coupling", "band_gap_eV": 2.6}, "bilayer": {"method": "HSE06 without spin–orbit coupling", "band_gap_eV": 2.24}}, "structure_before_relaxing": {"lattice_angstrom": [[3.526, 0.0, 0.0], [-1.763, 10.2815, 0.0], [0.0, 0.0, 25.92]], "symbols": ["Si", "P", "Si", "P", "Si", "P", "P", "Si", "P", "Si", "Si", "P", "Si", "P", "Si", "P", "Si", "P", "P", "Si", "P", "Si", "Si", "P"], "positions_angstrom": [[1.763, 9.048, 9.253], [0.0, 9.434, 7.852], [1.763, 6.771, 9.83], [0.0, 0.006, 11.198], [1.763, 1.386, 8.268], [0.0, 6.383, 11.231], [1.763, 5.531, 7.888], [1.763, 1.32, 10.612], [0.0, 2.34, 7.199], [0.0, 4.152, 10.821], [0.0, 4.211, 8.474], [1.763, 3.198, 11.888], [0.0, 1.234, 16.086], [1.763, 0.847, 14.685], [0.0, 3.51, 16.663], [1.763, 10.275, 18.031], [0.0, 8.896, 15.101], [1.763, 3.899, 18.064], [0.0, 4.75, 14.721], [0.0, 8.961, 17.444], [1.763, 7.941, 14.032], [1.763, 6.13, 17.654], [1.763, 6.07, 15.307], [0.0, 7.084, 18.721]], "layer": [0, 0, 0, 0, 0, 0, 0, 0, 0, 0, 0, 0, 1, 1, 1, 1, 1, 1, 1, 1, 1, 1, 1, 1]}, "structure": {"lattice_angstrom": [[3.5146, 0.0, 0.0], [-1.7573, 10.2323, 0.0], [0.0, 0.0, 25.92]], "symbols": ["Si", "P", "Si", "P", "Si", "P", "P", "Si", "P", "Si", "Si", "P", "Si", "P", "Si", "P", "Si", "P", "P", "Si", "P", "Si", "Si", "P"], "positions_angstrom": [[1.757, 9.005, 9.198], [0.0, 9.382, 7.802], [1.757, 6.737, 9.774], [0.0, 0.007, 11.134], [1.757, 1.375, 8.209], [0.0, 6.356, 11.167], [1.757, 5.516, 7.831], [1.757, 1.319, 10.551], [0.0, 2.331, 7.146], [0.0, 4.134, 10.754], [0.0, 4.204, 8.413], [1.757, 3.185, 11.82], [0.0, 1.225, 16.135], [1.757, 0.839, 14.741], [0.0, 3.491, 16.725], [1.757, 10.233, 18.075], [0.0, 8.849, 15.155], [1.757, 3.868, 18.121], [0.0, 4.729, 14.795], [0.0, 8.919, 17.497], [1.757, 7.897, 14.092], [1.757, 6.094, 17.716], [1.757, 6.039, 15.375], [0.0, 7.053, 18.776]], "layer": [0, 0, 0, 0, 0, 0, 0, 0, 0, 0, 0, 0, 1, 1, 1, 1, 1, 1, 1, 1, 1, 1, 1, 1]}, "run_times": ["r²SCAN+rVV10 relaxation of the lattice in the DFT code, 2 runs (24 atoms): 285 to 859 s each on 16 vCPUs (AMD EPYC, Intel Xeon).", "r²SCAN+rVV10 relaxation, 3 runs (12 to 24 atoms): 26 to 220 s each on 16 vCPUs (AMD EPYC, Intel Xeon).", "r²SCAN+rVV10 single points, 15 runs (24 atoms): 130 to 511 s each on 16 vCPUs (AMD EPYC, Intel Xeon).", "r²SCAN+rVV10 band edges, 4 runs (12 to 24 atoms): 18 to 38 s each on 16 vCPUs (AMD EPYC, Intel Xeon).", "HSE06 band edges, 2 runs (12 to 24 atoms): 36 to 164 s each on 16 vCPUs (AMD EPYC)."]}